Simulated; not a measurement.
{"formula": "Ba6Mg7H26", "space_group": "Immm", "property": "elastic stiffness", "method": {"name": "r²SCAN, from the stresses under strains of about 1% with the atoms relaxed, at 0 K", "program": "dft", "known_error": "In our tests of r²SCAN on semiconductors and insulators without moments, the bulk modulus was typically 6% from the measured one (167 crystals), and the shear modulus 4%, mostly too high (57)."}, "notes": ["The constants are the independent ones, in Voigt's notation, with x along a and y in the plane of a and b.", "The first three moduli are a polycrystal's, as Hill's means of Reuss's and Voigt's bounds, and they give the sound speeds and the Debye temperature. The hydrostatic bulk modulus is a single crystal's, in the limit of zero pressure. The minimum conductivity is Cahill's estimate of what vibrations alone would carry in the same solid fully disordered, at high temperature, and isn't the crystal's.", "An elastically stable crystal can still have unstable vibrations.", "The remaining notes are on the crystal's structure and ground state.", "The gap in r²SCAN is typically 20 to 30% too narrow, by our tests."], "values": {"bulk_modulus_GPa": 39.6, "shear_modulus_GPa": 27.4, "young_modulus_GPa": 66.8, "poisson_ratio": 0.22, "elastically_stable": true, "elastic_constants_GPa": {"C11": 86.5, "C12": 14.7, "C13": 30.2, "C22": 79.1, "C23": 27.5, "C33": 50.5, "C44": 26.9, "C55": 39.6, "C66": 32.5}, "density_g_per_cm3": 3.31, "hydrostatic_bulk_modulus_GPa": 39.1, "bulk_modulus_bounds_GPa": [39.1, 40.1], "shear_modulus_bounds_GPa": [25.4, 29.4], "universal_anisotropy_index": 0.8, "bulk_over_shear_modulus": 1.45, "young_moduli_along_x_y_z_GPa": [68.4, 64.1, 33.4], "linear_compressibilities_along_x_y_z_per_TPa": [6.06, 7.27, 12.2], "longitudinal_sound_speed_km_per_s": 4.8, "transverse_sound_speed_km_per_s": 2.88, "mean_sound_speed_km_per_s": 3.19, "debye_temperature_K": 402, "minimum_lattice_thermal_conductivity_W_per_m_K": 1.1}, "structure": {"cell": {"a": 5.779, "b": 11.901, "c": 14.907}, "sites": [["Ba", "4i", 0, 0, 0.144], ["Ba", "8l", 0, 0.2407, 0.3525], ["Mg", "2b", 0, 0.5, 0.5], ["Mg", "4f", 0.2546, 0.5, 0], ["Mg", "4g", 0, 0.2415, 0], ["Mg", "4j", 0.5, 0, 0.2813], ["H", "4i", 0, 0, 0.4108], ["H", "4j", 0.5, 0, 0.129], ["H", "4j", 0.5, 0, 0.4132], ["H", "8l", 0, 0.2244, 0.127], ["H", "8n", 0.2497, 0.1147, 0], ["H", "8n", 0.2645, 0.3378, 0], ["H", "16o", 0.2311, 0.3878, 0.2455]], "relaxed_in": "r²SCAN", "starting_structure": "a calculated one from the Materials Project"}, "ground_state": {"method": "r²SCAN", "program": "dft", "energy_above_hull_meV_per_atom": 0, "magnetic_order": "none"}, "run_times": {"this_property": ["r²SCAN relaxation in a fixed cell for the elastic constants, 7 runs (39 atoms, 45 k-points): from 12 s (2 steps) to 32 s (4 steps) on 16 vCPUs (AMD EPYC), summing to 2.6 min."]}}